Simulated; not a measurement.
{"formula": "BaGe2", "space_group": "I4_1/amd", "property": "relaxed structure and ground state", "method": {"name": "MS2", "program": "VASP 6.6.1", "in_general": "The crystal is relaxed with density functional theory in VASP, a plane-wave PAW code, using MS2, a meta-GGA functional, with spin. DFT starts from a learned potential's guess (PET-MAD or PET-OMat) where that lies near the starting structure, and from the starting structure too where the guess goes far. A few collinear magnetic orders are tried wherever a moment survives, and the relaxation keeps the starting symmetry unless such an order lowers it. All this is at 0 K, for perfectly ordered crystals, without zero-point energy, spin–orbit coupling, a Hubbard U or long-range dispersion forces. VASP gives the energies, forces and stresses, and our own optimiser moves the atoms and the cell, with the stress corrected for the finite cutoff. In our tests, runs on one structure settled in states up to 0.17 eV per atom apart, and volumes were up to 8% too small."}, "values": {"volume_Å3_per_atom": 27.53, "density_g_per_cm3": 5.68, "formation_energy_eV_per_atom": -0.531, "band_gap_eV": 0.0, "magnetic_order": "none"}, "structure": {"origin_choice": 2, "cell": {"a": 4.752, "c": 14.633}, "sites": [["Ba", "4a", 0, 0.75, 0.125], ["Ge", "8e", 0, 0.25, 0.2916]], "relaxed_in": "MS2", "starting_structure": "a measured one from the Crystallography Open Database", "before_relaxation": {"space_group": "I4_1/amd", "origin_choice": 2, "cell": {"a": 4.769, "c": 14.737}, "sites": [["Ba", "4a", 0, 0.75, 0.125], ["Ge", "8e", 0, 0.25, 0.2918]]}}, "measured": ["Measured at an unlisted temperature: a = 4.769 Å and c = 14.737 Å (Zeitschrift für Naturforschung B 35, 397, 1980; COD 7221343). That crystal was made under high pressure. The relaxed volume is 1.4% smaller. In the measured cell, the relaxed fractional coordinates put every atom within 0.01 Å of its measured place."], "notes_on_the_results": {"notes": ["Relaxed BaGe₂: space group I4_1/amd, 6 atoms in the primitive cell, 27.53 Å³ per atom, 5.68 g/cm³", "Neighbours: Ba has 12 Ge (4 at 3.40 and 8 at 3.57 Å). Ge has 3 Ge (1 at 2.44 and 2 at 2.67 Å) and 6 Ba (2 at 3.40 and 4 at 3.57 Å).", "Formation energy: −0.531 eV per atom, from bcc Ba (space group Im-3m) and Ge (space group Fd-3m).", "Magnetism: no moments survive from a start with parallel spins.", "Band gap (MS2): none, so it is a metal. The density of states at the Fermi level, averaged over about 0.1 eV, is 0.36 per eV per atom."]}, "run_times": {"this_calculation": ["VASP, MS2 single point, 2 runs (6 atoms): 2.4 min (32 k-points, spin-polarised, light settings) and 3.3 min (288 k-points) on 4 vCPUs.", "The learned potential PET-OMat, finite-difference Hessian to precondition DFT's relaxation, 2 runs (6 atoms): 8 to 9 s each on 4 vCPUs.", "VASP, MS2 relaxation, 2 runs (6 atoms, 3 steps): 3.1 min (147 k-points) and 4.5 min (288 k-points) on 16 vCPUs.", "VASP, MS2 single point with band energies (6 atoms, 256 k-points, bands at 87 k-points): 3.2 min on 16 vCPUs (AMD EPYC).", "Together these used 3.3 vCPU-hours."]}}